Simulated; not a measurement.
{"formula": "Y4Zr3O12", "space_group": "P-1", "property": "electronic permittivity and Born charges", "method": {"name": "HSE06 perturbation theory, with the ions held, on the structure from r²SCAN", "program": "dft", "known_error": "In our tests of HSE06 on 19 crystals without moments, the electronic permittivity was typically 2% from the measured one, and at worst 35% too low."}, "notes": ["The indices and the reflectance, at normal incidence, hold well below the gap and above the vibrations, and the polarisability is by Clausius and Mossotti's relation. A single permittivity is a mean over directions, and the single index and the reflectance follow from the mean electronic permittivity. The principal indices are listed lowest first, and the birefringence is their spread.", "Tensors have x along a and y in the plane of a and b, and a Born tensor is that of the atom at its site's listed position, with a row for each direction of the field. An element's sites are numbered in the structure's order.", "The structure's stability wasn't tested in HSE06.", "The remaining notes are on the crystal's structure and ground state.", "The gap in r²SCAN is typically 20 to 30% too narrow, by our tests."], "structure": {"cell": {"a": 6.318, "b": 6.37, "c": 6.552, "alpha": 99.88, "beta": 98.48, "gamma": 99.61}, "sites": [["Y", "2i", 0.3027, 0.1345, 0.6097], ["Y", "2i", 0.3871, 0.6996, 0.8659], ["Zr", "1a", 0, 0, 0], ["Zr", "2i", 0.1518, 0.6025, 0.3301], ["O", "2i", 0.0224, 0.6787, 0.8824], ["O", "2i", 0.0787, 0.9126, 0.3046], ["O", "2i", 0.1716, 0.4303, 0.5747], ["O", "2i", 0.3138, 0.0662, 0.9406], ["O", "2i", 0.4113, 0.8115, 0.5656], ["O", "2i", 0.4137, 0.5837, 0.1795]], "relaxed_in": "r²SCAN", "starting_structure": "a calculated one from the Materials Project"}, "values": {"electronic_permittivity": 3.95, "refractive_index": 1.99, "principal_refractive_indices": [1.961, 1.991, 2.011], "birefringence": 0.05, "reflectance_below_the_gap": 0.109, "electronic_polarisability_Å3_per_formula_unit": 29.8, "electronic_permittivity_tensor": [[3.95, 0.04, -0.06], [0.04, 4.02, -0.01], [-0.06, -0.01, 3.89]], "born_charges_e": [{"site": "Y1", "mean": 3.75, "tensor": [[3.84, 0.02, -0.2], [-0.21, 3.97, 0.17], [-0.07, 0.15, 3.45]]}, {"site": "Y2", "mean": 3.8, "tensor": [[3.76, -0.1, 0.29], [-0.1, 3.55, -0.07], [0.28, -0.09, 4.07]]}, {"site": "Zr1", "mean": 5.43, "tensor": [[5.49, -0.34, -0.51], [-0.4, 5.8, -0.62], [-0.95, 0.06, 5.0]]}, {"site": "Zr2", "mean": 4.98, "tensor": [[4.92, 0.58, -0.21], [0.8, 5.15, 0.25], [-0.12, -0.02, 4.87]]}, {"site": "O1", "mean": -2.62, "tensor": [[-2.19, -0.04, -0.11], [0.02, -3.34, -1.05], [-0.05, -1.19, -2.35]]}, {"site": "O2", "mean": -2.52, "tensor": [[-1.96, 0.37, -0.33], [0.39, -2.86, 0.41], [-0.25, 0.45, -2.74]]}, {"site": "O3", "mean": -2.5, "tensor": [[-2.45, 0.05, 0.01], [0.13, -2.72, 0.54], [0.13, 0.61, -2.35]]}, {"site": "O4", "mean": -2.56, "tensor": [[-3.21, -0.5, 0.1], [-0.46, -2.17, 0.09], [0.1, -0.02, -2.29]]}, {"site": "O5", "mean": -2.5, "tensor": [[-2.33, -0.25, 0.11], [-0.33, -2.47, -0.14], [-0.01, 0, -2.7]]}, {"site": "O6", "mean": -2.54, "tensor": [[-3.13, 0.05, 0.6], [-0.04, -2.02, 0.13], [0.48, 0.07, -2.47]]}]}, "ground_state": {"method": "r²SCAN", "program": "dft", "energy_above_hull_meV_per_atom": 0, "magnetic_order": "none"}, "run_times": {"this_property": ["HSE06 single point (19 atoms, 18 k-points): 46 s on 16 vCPUs (AMD EPYC).", "HSE06 DFPT permittivity and Born charges with their ground state (19 atoms, 18 k-points): 3.0 min on 16 vCPUs (AMD EPYC).", "Together these used 60 vCPU-minutes."]}}